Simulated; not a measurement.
{"formula": "Sr4ZnSn", "space_group": "P-1", "property": "Mössbauer parameters", "of": {"nucleus": "119Sn"}, "method": {"name": "r²SCAN", "program": "dft", "known_error": "These runs use the DFT code's usual PAW data, as the ground state did."}, "notes": ["The parameters are for atoms at rest. Velocities are for the γ ray of 23.87 keV. The splitting has the sign of eQVzz, for the excited level's tabulated quadrupole moment Q of −132 mb (Stone, IAEA, INDC(NDS)-0833, 2021).", "The hyperfine field rests on the calculated magnetic order, leaves out its orbital and dipolar parts, and isn't given as a value. At Sb in Pd₂MnSb it was 15% too large (Phys. Rev. C 13, OSTI 7362589).", "The isomer shift is against CaSnO₃ or SnO₂, from the density at the nucleus by a straight line that is fitted to the measured shifts of 27 sites. How well it ranks similar crystals hasn't been tested.", "Spin–orbit coupling is left out, which can move the gradients at and beside Sn. In our tests it moved some heavy elements' by next to nothing, and Bi's in Bi₂Se₃ by over half.", "The gradients are those of the magnetic state, whose order, uneven filling of the orbitals or slight distortion can give a site a gradient or an asymmetry that the structure's symmetry forbids.", "The remaining notes are on the crystal's structure and ground state.", "r²SCAN can give a metal moments that are too large, or that the real one lacks, and can choose the wrong order."], "caution": "The crystal's structure or ground state is in some doubt; see the notes after the results.", "values": {"sites": {"Sn": {"isomer_shift_mm_per_s": 1.92, "quadrupole_splitting_mm_per_s": -0.85, "Vzz_1e21_V_per_m2": 9.66, "asymmetry": 0.59, "Vzz_axis": "at 67° to its shortest bond (to Sr)", "contact_hyperfine_field_T": null}}}, "structure": {"cell": {"a": 7.126, "b": 8.844, "c": 8.97, "alpha": 113.37, "beta": 99.78, "gamma": 104.52}, "sites": [["Sr", "2i", 0.0315, 0.3593, 0.2641], ["Sr", "2i", 0.2004, 0.8734, 0.3254], ["Sr", "2i", 0.3674, 0.1479, 0.9488], ["Sr", "2i", 0.4004, 0.4044, 0.6794], ["Zn", "2i", 0.1749, 0.4897, 0.9922], ["Sn", "2i", 0.4086, 0.7751, 0.6428]], "relaxed_in": "r²SCAN", "starting_structure": "a calculated one from the Alexandria database"}, "ground_state": {"method": "r²SCAN", "program": "dft", "energy_above_hull_meV_per_atom": 65, "magnetic_order": "antiferromagnetic"}, "notes_on_the_results": {"notes": ["At Sn the calculation gives a contact hyperfine field of size 1.9 T.", "The remaining notes are on the crystal's structure and ground state.", "The crystal's relaxation began in space group C2/c with 12 atoms in the primitive cell, and didn't keep that symmetry.", "Against the structure on which the magnetic orders were first compared, the lowest one's relaxation strains the crystal by up to 5.8% and shifts atoms by up to 0.51 Å."]}, "run_times": {"this_property": ["r²SCAN single point with electric field gradients (24 atoms, 245 k-points, spin-polarised): 82 s on 60 vCPUs (Intel Xeon).", "r²SCAN single point with electric field gradients on a coarser k-mesh as a check (24 atoms, 120 k-points, spin-polarised): 3.5 min on 16 vCPUs (Intel Xeon).", "Together these used 2.3 vCPU-hours."]}}